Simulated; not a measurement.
{"formula": "Na3La2TiS6", "space_group": "C2/m", "property": "refractive index and optical absorption", "method": {"name": "r²SCAN by independent particles, moved to HSE06's gap, without excitons, local fields, phonons or spin–orbit coupling", "program": "dft", "known_error": "We have no test on magnets, and in our tests on 54 other crystals with direct gaps over 1.2 eV, it missed the refractive index measured below the gap by 3% on average."}, "notes": ["HSE06 can hold up moments and open a false gap in a compound that is really a metal, as many with one d electron or a mixed valence are.", "The onsets share the error of HSE06's gap. In our tests on 44 magnetic insulators of 3d metals, HSE06 missed the measured gap, mostly an edge of absorption, by 0.7 eV on average, and was usually too wide.", "The remaining notes are on the crystal's structure and ground state.", "r²SCAN can choose the wrong magnetic order, or give one to a crystal that really has none."], "caution": "Some of these results are doubtful; see the notes after them.", "values": {"refractive_index_at_long_wavelengths": 2.19, "electronic_permittivity": 4.8, "refractive_index_at_589_nm": 2.29, "refractive_index_at_589_nm_by_polarisation": {"nearly perpendicular to the ab plane": 2.18, "along b": 2.32, "at 7° from a": 2.37}, "birefringence_at_long_wavelengths": 0.159, "birefringence_at_589_nm": 0.197, "abbe_number": null, "onset_of_direct_absorption_at_1_per_μm_eV": 3.16, "onset_above_band_gap_eV": 0.91, "onset_of_direct_absorption_at_10_per_μm_eV": 4.07, "direct_absorption_at_589_nm_per_μm": 0, "efficiency_of_an_ideal_solar_cell_0.5_μm_thick_by_direct_absorption_percent": 4.5}, "structure": {"cell": {"a": 7.02, "b": 12.072, "c": 7.009, "beta": 109.18}, "sites": [["Na", "2a", 0, 0, 0], ["Na", "4g", 0, 0.3351, 0], ["La", "4h", 0, 0.1695, 0.5], ["Ti", "2d", 0, 0.5, 0.5], ["S", "4i", 0.2771, 0, 0.7177], ["S", "8j", 0.2321, 0.3478, 0.7321]], "relaxed_in": "r²SCAN", "starting_structure": "a calculated one from the Alexandria database"}, "ground_state": {"method": "r²SCAN", "program": "dft", "energy_above_hull_meV_per_atom": 56, "magnetic_order": "antiferromagnetic"}, "notes_on_the_results": {"notes": ["Every transition is moved up by 1.54 eV, which makes the least direct gap 2.28 eV, as in HSE06. The band gap in HSE06 is 2.26 eV, and without phonons nothing is absorbed between the two.", "The transition across r²SCAN's least direct gap is forbidden or nearly so: its Kane energy 2|p|²/m is under 0.01 eV. The first transition at that point whose mean Kane energy is 1 eV or more lies 3.05 eV higher.", "Direct absorption that is under 1 per μm, but can still matter in a thick piece, begins at the least direct gap of 2.28 eV.", "Some polarisation reaches 1 per μm at 2.40 eV, but from 2.44 to 2.93 eV none does, and only at 3.24 eV do they all. The first polarisation lies at 7° from a and the last at 15° from c, 49° apart. In between, the strongest absorption falls back to 0.00 per μm, at 2.66 eV.", "Up to 9 eV, the mean ε₂, smoothed by 0.1 eV, has peaks of 0.73 at 3.4 eV and 5.8 at 6.5 eV.", "The mean index rises by 0.0723 from 656 to 486 nm, for an Abbe number of 17.9, which doesn't count, since the crystal absorbs at or near those wavelengths.", "Sunlight (AM1.5G) offers 9.6 mA/cm² above the band gap of 2.26 eV, of which a film 500 nm thick on a mirror, with no reflection at its front, absorbs 2.5. With only the radiative loss of a perfect absorber with that gap, a film's efficiency would be 4.5%. That is as uncertain as the absorption near the edge.", "The shift exceeds the gap that it corrects, so the strength of the absorption near the edge is uncertain. Where that absorption is strong, the index is uncertain too, even at long wavelengths. In a magnet one shift for all transitions is crude, and those within an ion's own shell, which colour many such crystals, are missing. r²SCAN misplaces the f levels of La, so the transitions from or to them are unreliable.", "A weaker band lies below the main absorption, and the onset at 1 per μm may be either's.", "The remaining notes are on the crystal's structure and ground state.", "Without a U, the gap in r²SCAN of a compound with moments on an open d shell can be several times too narrow."]}, "run_times": {"this_property": ["HSE06 single point with band energies (24 atoms, 12 k-points, bands at 4 k-points, spin-polarised): 98 s on 16 vCPUs (Intel Xeon).", "r²SCAN single point with independent-particle optics (24 atoms, 80 k-points, 20-point k-mesh for the optics, 259 bands, k·p interpolation between the k-points, spin-polarised): 4.2 min on 16 vCPUs (Intel Xeon).", "r²SCAN single point with independent-particle optics (24 atoms, 80 k-points, 1 k-point for the optics, 93 empty bands, spin-polarised): 80 s on 16 vCPUs (Intel Xeon).", "Together these used 1.9 vCPU-hours."]}}